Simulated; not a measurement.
{"formula": "HgCd3Te4", "space_group": "P-43m", "property": "point defect", "of": {"defect": "Te on Hg's site"}, "method": {"name": "HSE06 supercell at one k-point, with the atoms held where r²SCAN+rVV10 left them after a search in PBEsol, and corrected for its size", "program": "VASP 6.6.1, with our DFT code for the band gap and the permittivities, and pydefect 0.10.1 for the correction", "known_error": "This sort of defect wasn't checked systematically, but donors' levels deeper than 0.1 eV were 0.3 eV from measured ones on average, and anion vacancies' 0.5 eV."}, "notes": ["Charges from +4 to −2 were calculated, in a supercell of 48 atoms whose images lie 11.3 Å apart. There, at one mean-value k-point, away from Γ, VASP relaxed 24 defect structures with PBEsol, and then, with r²SCAN+rVV10, the best at each charge that the defect held. A relaxation stops, often at its first step in the second functional, once it is predicted to gain under 4 meV more in the first or 8 meV in the second, and that gain is counted. One that runs out of steps may have up to 50 meV left. The size correction (after Kumagai and Oba) uses a static permittivity of 13.2.", "The remaining notes are on the crystal's structure and ground state.", "The ground state's two gaps alone don't show whether spin–orbit coupling has inverted the bands.", "Without spin–orbit coupling, a narrow gap in r²SCAN+rVV10 of a compound of Sb, Te, Hg or Tl can be too wide as well as too narrow.", "With spin–orbit coupling a gap in r²SCAN+rVV10 is usually too narrow, unless the bands are inverted, so it needn't be nearer the real one than the gap without."], "caution": "Some of these results are doubtful; see the notes after them.", "values": {"host_band_gap_eV": 1.12, "stable_charges": [2, 1, 0], "transition_levels": [{"charges": "+2/+1", "above_valence_band_eV": 0.19, "below_conduction_band_eV": 0.93}, {"charges": "+1/0", "above_valence_band_eV": 0.36, "below_conduction_band_eV": 0.76}]}, "structure": {"cell": {"a": 6.519}, "sites": [["Hg", "1a", 0, 0, 0], ["Cd", "3c", 0, 0.5, 0.5], ["Te", "4e", 0.2506, 0.2506, 0.2506]], "relaxed_in": "r²SCAN+rVV10", "starting_structure": "an ordered model of a disordered alloy, made by putting other elements into a structure from the Materials Project or the Crystallography Open Database and relaxing it with the learned potential PET-OMat"}, "ground_state": {"method": "r²SCAN+rVV10", "program": "our DFT code", "energy_above_hull_meV_per_atom": 4, "magnetic_order": "none"}, "notes_on_the_results": {"notes": ["VASP then ran HSE06 on five of the defect's structures and on the perfect cell, with the atoms held. Those are the states that were stable in r²SCAN or might become so, and the hybrid hasn't tested any other charge. The valence-band top is the perfect cell's highest level, moved by r²SCAN's step from its k-point to the true top, and the gap of 1.1 eV is HSE06's by our DFT code. These values leave out spin–orbit coupling, which narrows the ground state's gap by 0.26 eV.", "As the Fermi level rises through the gap, the defect's charge goes from +2 to +1, then 0. (+2/+1) lies 0.19 eV above the valence-band top and 0.93 eV below the conduction-band bottom. (+1/0) lies 0.36 eV above the valence-band top and 0.76 eV below the conduction-band bottom. No negative state was found to be stable in the gap (though the crossing (0/−1) lies only 0.25 eV inside the conduction band).", "Counting from the valence-band top, the study from r²SCAN+rVV10's energies, in the same gap, has (+2/+1) at 0.14 eV; (+1/0) at 0.36 eV.", "At a charge of +2, it has 4 Te at 2.95 to 2.99 Å, where Hg had 4 Te at 2.83 Å. At a charge of +1, with one unpaired electron and 83% of the atoms' spin on two Te, it has 4 Te at 2.93 to 3.38 Å, where Hg had 4 Te at 2.83 Å, and lies 0.6 Å off the site. At a charge of 0, it has 3 Te at 2.91 to 2.96 Å, where Hg had 4 Te at 2.83 Å, and lies 1.0 Å off the site.", "That near the valence-band top, and at so high a charge, (+2/+1) may not lie in the gap at all, given the error of the correction for the cell's size.", "Places off the site weren't searched at a charge of +4, and so small an ion may lie lower at one. Only the nearest neighbours are listed, so longer bonds may be left out.", "The charge +1 is stable by only 0.08 eV, which is within this method's error, so it may not be stable at all.", "Another form of this crystal is 1 meV per atom lower, so this one may be unstable to a distortion that this supercell can't hold."]}, "run_times": {"this_property": ["Our DFT code, r²SCAN single point, 2 runs (8 atoms): 6 s (32 k-points) and 10 s (128 k-points) on 4 vCPUs (AMD EPYC).", "Our DFT code, r²SCAN single point with band energies, 3 runs (8 atoms, 5×5×5 k-mesh): from 9 s (bands at 2 k-points) to 16 s (bands at 36 k-points) on 4 vCPUs (AMD EPYC), summing to 35 s.", "Our DFT code, HSE06 single point (8 atoms, 54 k-points): 28 s on 16 vCPUs (AMD EPYC).", "Our DFT code, r²SCAN DFPT Γ-point phonons, permittivity and Born charges with their ground state (8 atoms, 128 k-points, 128-point k-mesh for the density and further k-points of its own for the field's response): 70 s on 16 vCPUs (AMD EPYC).", "pydefect, finite-size charge corrections, 27 runs: 2 to 4 s each on 4 vCPUs, summing to 72 s.", "Its runs, timed or not, include those on the perfect crystal, and the semilocal search for the defect's structures."]}}